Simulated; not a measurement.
{"material": "amorphous Ta₈₅Al₁₅ oxide", "family": "amorphous high-κ oxides", "design": {"base": "Ta", "second": "Al", "second_percent": 15, "third": null, "third_percent": 0, "fourth": null, "fourth_percent": 0, "nitrogen": 0}, "nominal_atomic_percent": {"Al": 4.48, "O": 70.15, "Ta": 25.37}, "method": "The learned potential PET-MAD-S 1.6 cooled 6 melts of about 100 atoms (starting temperature 4200 to 4400 K) at 92 to 97 K/ps, with its pressure corrected to DFT's, to 45% of their starting temperature, and then to 300 K in a few ps. r²SCAN+rVV10 then relaxed each glass's atoms and volume at 0 K. Springs kept the hot anions from pairing. So fast a quench leaves more disorder than a real glass has, and the composition may really crystallise or unmix. VASP then calculated the cells in r²SCAN+rVV10 at one k-point, without spin. A cell counts as relaxed if no force is over 0.15 eV/Å. A learned potential proposes how the ions follow a strain or a field, and directions in which it slides are pinned. That can leave one cell's modulus a fifth too high. The moduli are Voigt's averages, an upper bound. Neighbours are counted within 1.32 times the cation's usual distance to its three nearest anions, and their means are over the cations. The mean bond length averages each kind of bond's median. The formation energy is from the elements' crystals and molecules, whose runs had their own cutoff and k-meshes, with no correction. The electrons' responses are plain r²SCAN's. The spectrum is of independent electrons on a finer mesh, with the empty bands raised by HSE06's shift. Tauc's line is fitted where α is 30,000 to 200,000 per cm, and no gap is given where it ends well below the cells' lowest transitions. The index is at 633 nm, from ε∞ in a finite field, with that spectrum's dispersion.", "check_against_measurements": {"summary": "Against measurements on dense films and bulk glasses of oxides and oxynitrides, this method's mean error, and its root-mean-square error in a change, were: density 1% low and 5% (45 cases); Young's modulus 18% low and 21% (29 cases); index 1% high and 3% (34 cases); dielectric constant κ 3% low and 37% (76 cases); Tauc gap 13% low and 23% (31 cases, and 1 with no value). Over amorphous materials of all sorts, they were 1% high and 2% for 50 bond lengths, and 1% high and 13% for 53 coordination numbers. No formation energy or thermal conductivity was compared.", "properties": {"density": {"bar": "met", "least_change_taken_as_resolved": "12%"}, "Young's modulus": {"bar": "missed, with an error in a change of 21% (23% among films), against a bar of 11% and 64% for predicting no change", "least_change_taken_as_resolved": "26%"}, "refractive index": {"bar": "missed, with an error in a change of 4.1% among films, against a bar of 3.5% and 19% for predicting no change", "least_change_taken_as_resolved": "7%"}, "dielectric constant κ": {"bar": "missed, with an error in a change of 37% (45% among films), against a bar of 15% and 90% for predicting no change", "least_change_taken_as_resolved": "57%"}, "Tauc gap": {"bar": "missed, with an error in a change of 23%, against a bar of 9% and 39% for predicting no change", "least_change_taken_as_resolved": "26%"}, "mean bond length": {"bar": "missed, with an error in a change of 2.7% among films, against a bar of 2% and 22% for predicting no change", "least_change_taken_as_resolved": "4%"}, "mean coordination number": {"bar": "missed, with an error in a change of 13% (15% among films), against a bar of 10% and 69% for predicting no change", "least_change_taken_as_resolved": "17%"}}}, "density_g_per_cm3": {"mean": 7.03, "standard_error": 0.087, "cells": 6}, "youngs_modulus_gpa": {"mean": 87.766, "standard_error": 2.997, "cells": 6}, "refractive_index": {"mean": 2.03, "standard_error": 0.016, "cells": 4}, "static_dielectric_constant": {"mean": 15.875, "standard_error": 0.918, "cells": 4}, "tauc_gap_ev": {"mean": 4.719, "standard_error": 0.031, "cells": 4}, "mean_coordination": {"mean": 5.378, "standard_error": 0.027, "cells": 6}, "mean_bond_length_angstrom": {"mean": 1.933, "standard_error": 0.001, "cells": 6}, "formation_energy_ev_per_atom": {"mean": -3.039, "standard_error": 0.006, "cells": 6}, "reuss_lower_bound_on_youngs_modulus_gpa": 67.66, "neighbours": {"Al": {"O": {"number": 4.37, "median_distance_angstrom": 1.781}}, "O": {"Al": {"number": 0.279, "median_distance_angstrom": 1.781}, "Ta": {"number": 2.009, "median_distance_angstrom": 1.954}}, "Ta": {"O": {"number": 5.556, "median_distance_angstrom": 1.954}}}, "spectrum": {"note": "Near and below the gap it includes the defect states that so fast a quench leaves.", "photon_energy_ev": [3.7, 4.2, 4.7, 5.2, 5.7, 6.2, 6.7, 7.2, 7.7], "epsilon_2": [0.0, 0.0, 0.024, 0.58, 2.276, 4.2, 5.039, 4.952, 4.605]}, "notes_on_the_results": {"remarks": ["HSE06's highest filled and lowest empty levels at Γ, which may be a defect's, lie 4.91, 4.62, 4.60, 4.63 eV apart in the cells. It puts the six levels on each side of the gap 1.06 eV further apart, on average, than r²SCAN does.", "Tauc's line is fitted to the cells' mean r²SCAN spectrum of independent electrons, raised by that much, where α is 30,000 to 200,000 cm⁻¹. α first reaches 10,000 cm⁻¹ at 4.90 eV and 100,000 cm⁻¹ at 5.40 eV.", "The cells' own indices are 2.015, 2.005, 2.075, 2.024, and those cells' mean density is 6.968 g/cm³."]}, "run_times": ["melt and quench on the learned potential PET-MAD-S 1.6 (with VASP's single points, to correct its pressure), 6 runs (100 to 101 atoms): 7,404 to 11,068 s each on 4 vCPUs (AMD EPYC).", "r²SCAN+rVV10 relaxation in VASP, 6 runs (100 to 101 atoms): 428 to 1,124 s each on 16 vCPUs (AMD EPYC, Intel Xeon).", "r²SCAN response to a field in VASP, 4 runs (100 to 101 atoms): 1,530 to 2,588 s each on 16 vCPUs (AMD EPYC).", "r²SCAN+rVV10 force constants in VASP, 4 runs (100 to 101 atoms): 504 to 894 s each on 16 vCPUs (AMD EPYC).", "r²SCAN+rVV10 elastic constants in VASP, 6 runs (100 to 101 atoms): 626 to 2,433 s each on 16 vCPUs (AMD EPYC, Intel Xeon).", "HSE06 levels in VASP, 4 runs (100 to 101 atoms): 233 to 467 s each on 16 vCPUs (AMD EPYC).", "r²SCAN optical spectrum in VASP, 4 runs (100 to 101 atoms): 417 to 936 s each on 16 vCPUs (AMD EPYC)."]}